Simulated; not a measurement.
{"formula": "AuRhBr4", "space_group": "C2/c", "property": "Mössbauer parameters", "of": {"nucleus": "197Au"}, "method": {"name": "r²SCAN+rVV10", "program": "dft", "known_error": "Those of linear gold(I) were 11 to 38% too small, and those of square-planar gold(III) up to 1.9 mm/s off, most of all where the measured one is near zero."}, "notes": ["Spin–orbit coupling is left out, which can move the gradients at and beside Au. In our tests it moved some heavy elements' by next to nothing, and Bi's in Bi₂Se₃ by over half.", "The remaining notes are on the crystal's structure and ground state.", "In our tests on compounds of Rh, Ir, Pd, Pt or Au with oxygen or a halogen, the gap in r²SCAN+rVV10 was typically 30 to 50% narrower than HSE06's, which may itself be too wide."], "structure": {"cell": {"a": 6.65, "b": 17.621, "c": 6.297, "beta": 96.2}, "sites": [["Au", "4e", 0, 0.1581, 0.25], ["Rh", "4e", 0, 0.552, 0.25], ["Br", "8f", 0.2125, 0.453, 0.449], ["Br", "8f", 0.2072, 0.3457, 0.9426]], "relaxed_in": "r²SCAN+rVV10", "starting_structure": "a calculated one from the Alexandria database"}, "values": {"sites": {"Au": {"isomer_shift_mm_per_s": null, "quadrupole_splitting_mm_per_s": -3.88, "Vzz_1e21_V_per_m2": -36.6, "asymmetry": 0.04, "Vzz_axis": "towards a neighbouring Br"}}}, "ground_state": {"method": "r²SCAN+rVV10", "program": "dft", "energy_above_hull_meV_per_atom": 78, "magnetic_order": "none"}, "notes_on_the_results": {"notes": ["The parameters are for atoms at rest. Velocities are for the γ ray of 77.3 keV. The splitting has the sign of eQVzz, for the ground level's tabulated quadrupole moment Q of +547 mb (Stone, IAEA, INDC(NDS)-0833, 2021).", "At Au the isomer shift comes out as +0.53 mm/s.", "By Löwdin's projections in the DFT code, Au's d orbitals hold 9.71 electrons, and dxy + dx²−y² − (dxz + dyz)/2 − dz² is +0.23, with z along the axis of Vzz. These counts move charge from anions to cations, so they compare only between sites with like neighbours, and to about 0.03 electron. A positive imbalance makes Vzz more positive, but uneven p orbitals, which aren't counted, often outweigh it.", "The isomer shift is against a source in Pt, from the density at the nucleus by a straight line that is fitted to the measured shifts of 12 sites. It misses those by nearly a fifth of their range, so the shift isn't given as a value."]}, "run_times": {"this_property": ["r²SCAN+rVV10 single point with electric field gradients (12 atoms, 108 k-points): 38 s on 4 vCPUs (Intel Xeon).", "r²SCAN+rVV10 single point (12 atoms, 108 k-points): 15 s on 16 vCPUs (Intel Xeon).", "Together these used 6.5 vCPU-minutes."]}}